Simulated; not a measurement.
{"subject": "Diffusion of one Ru adatom on Ag(100)", "series": ["Adatoms on Ag(100), in which the adatom changes", "Ru adatoms on metals' fcc (100) faces, in which the substrate's metal changes"], "substrate": "The cell has Ag₈₀ and one adatom, in 11.53 × 11.53 Å at 90°, and is 23.7 Å high. It was cut from the fcc crystal (a = 4.077 Å in r²SCAN+rVV10), with close-packed rows along x, and its lowest 32 atoms are held. The clean slab was relaxed in each semilocal method, also from one random shake, which found nothing lower by over 0.02 eV. No other reconstruction was tried, whatever the real face does.", "method": {"r²SCAN+rVV10": "Plane-wave PAW in the DFT code, with a cutoff of 450 eV (the middle of a smooth one), 3 × 3 k-points centred on Γ, Gaussian smearing of 0.15 eV extrapolated to zero, and a dipole correction. Spin is collinear, with a free moment. Each site and saddle is converged to 0.03 eV/Å on DFT's own forces, and each saddle's DFT curvature along its path is negative or nearly zero, unless a doubt says otherwise. Forces had an SCF tolerance of 1e-6 eV an atom, which is looser than the default. Each energy had the default, and the program's search for lower electronic states.", "PBEsol": "Converged in the same way at its own lattice constant (-0.6%), with a cutoff of 420 eV. Its points began at r²SCAN+rVV10's, and it had no search of its own for other sites or paths.", "RPBE": "Converged in the same way at its own lattice constant (+3.3%), with a cutoff of 420 eV. Its points began at r²SCAN+rVV10's, and it had no search of its own for other sites or paths.", "search": "The learned potential PET-MAD-S v1.6.0 and then PET-OMat-S v1.0.0, corrected to this case's 16 r²SCAN+rVV10 points, proposed the structures. From 4 unlike places it found 1 site and traced 1 path between sites, and 2 exchanges with one surface atom, of which DFT followed the lowest if it came within about 0.6 eV of the hops. Every energy here is DFT's, but which sites a saddle joins, and the stability of each point in other directions, rest on that corrected potential.", "left_out": "The energies have no zero-point or thermal part, and no spin–orbit coupling. The cell is neutral, and the surface has no defects but those named."}, "known_errors": ["Against 87 measured barriers on flat faces, mostly of metals, r²SCAN+rVV10's median error is 26% (0.08 eV), more often too high than too low, which misses our mark of 20%. Between cases that share an adatom or a substrate and differ by over 0.1 eV, it has the right order in 169 of 186 pairs, with a mean error of 47% of the mean difference. The measurements have errors too, and those of different laboratories sometimes differ severalfold. On the 67 that all three have, the median errors are 25% in r²SCAN+rVV10, 26% in PBEsol and 19% in RPBE.", "Against 26 measured adsorption energies of metal atoms, nearly all on metals, r²SCAN+rVV10's median error is 26% (0.53 eV; always guessing the measured median gives 15%), and it binds too strongly in 21. That misses our mark of 10%.", "A harder search from other starts, begun on another potential, was made for 24 random cases of this sort. It changed none of 31 barriers by over 0.03 eV, and 2 more had a value in only one of the searches. Rearranged structures are only met by chance, and it met one over 0.1 eV below the usual search's lowest in 1 of those cases. In one its lowest site was 1.6 eV (20%) higher.", "In 15 random cases on flat metals, two more layers with a finer k-mesh and more vacuum changed barriers by a mean of 0.01 eV (2% of their mean size) and at most 0.03 eV, and adsorption energies by a mean of 0.04 eV (1% or less of their mean size) and at most 0.14 eV. In 1 case the larger cell gave no barrier. In one more the two cells' lowest sites were unlike structures, 2.8 eV apart.", "In 11 random cases on flat metals, a wider cell changed barriers by a mean of 0.01 eV (3% of their mean size) and at most 0.07 eV, and adsorption energies by a mean of 0.04 eV (1% of their mean size) and at most 0.11 eV. In one more the two cells' lowest sites were unlike structures, 1.1 eV apart."], "meanings": "An adsorption energy is from the clean slab and the free atom, and is negative where the atom binds. A barrier for hopping is the highest saddle on the lowest route that was found from the adatom's lowest site to a copy of it, less that site's energy. A structure counts as rearranged, and not as a site, if an atom of the slab has left its place, or if the adatom lies over 2 Å below where it would touch the slab from above (by covalent radii). In an exchange the adatom takes a surface atom's place, and that atom becomes the adatom. Its barrier also counts from the lowest site.", "energies_eV": {"barrier for hopping, in the easiest direction": {"r²SCAN+rVV10": 0.761, "PBEsol": 1.004, "RPBE": 0.751}, "barrier for exchange with a surface atom": {"r²SCAN+rVV10": 0.508, "PBEsol": 0.506, "RPBE": 0.33}, "adsorption energy": {"r²SCAN+rVV10": -3.028, "PBEsol": -3.608, "RPBE": -2.366}}, "agreement_between_methods": ["The barrier for hopping spans 0.253 eV among these 3 methods, or 30% of their mean size.", "The adsorption energy spans 1.242 eV among these 3 methods, or 41% of their mean size.", "Of the easiest hop and exchange, exchange is lower in r²SCAN+rVV10, PBEsol and RPBE.", "They agree on the sign of each energy that more than one of them gives."], "rates_per_second": {"about": "At 25, 100, 250 and 400 °C, for crossing one copy of that saddle from the site that its barrier counts from, by transition-state theory with no tunnelling or recrossing. Every method takes r²SCAN+rVV10's prefactors, which treat the adatom alone, on a held slab, as a quantum harmonic oscillator. The prefactors haven't been checked against measurements, and an error of 0.1 eV in a barrier changes a rate 49-fold at 25 °C and 5.6-fold at 400 °C.", "hopping, in the easiest direction": {"prefactor": "4.2e12, 4.2e12, 4.2e12, 4.2e12 (from vibrations of 3.6, 3.6 and 3.7 THz at the site, and 2.9 and 4.0 THz across the saddle)", "r²SCAN+rVV10": "5.8e-1, 2.2e2, 1.9e5, 8.4e6", "PBEsol": "4.5e-5, 1.2e-1, 8.9e2, 1.3e5", "RPBE": "8.5e-1, 3.0e2, 2.4e5, 9.9e6", "fastest_over_slowest": "1.9e4, 2.6e3, 2.7e2, 78"}, "exchange with a surface atom": {"prefactor": "4.2e12, 4.2e12, 4.2e12, 4.2e12 (assumed to be that for hopping in the easiest direction, so these rates may be tenfold off or more)", "r²SCAN+rVV10": "1.1e4, 5.8e5, 5.3e7, 6.6e8", "PBEsol": "1.2e4, 6.2e5, 5.6e7, 6.8e8", "RPBE": "1.1e7, 1.5e8, 2.8e9, 1.4e10", "fastest_over_slowest": "1.0e3, 2.5e2, 52, 22"}}, "routes_in_r²SCAN+rVV10": {"barrier for hopping, in the easiest direction": "Routes of this height span the whole plane. On the corrected potential one of them has 1 move, of 2.9 Å, and advances by (0.0, 2.9) Å.", "barrier for exchange with a surface atom": "On the corrected potential the Ag atom that is pushed out ends 4.0 Å from where the adatom was."}, "sites_and_saddles_in_r²SCAN+rVV10": {"lowest site": {"place": "a fourfold hollow", "nearest_neighbours_A": "4 Ag at 2.66", "height_over_the_clean_slab's_outermost_atom_A": 1.56, "most_displaced_atom_of_the_slab": "Ag, by 0.13 Å", "adatom's_Bader_charge_e": 0.11, "adatom's_Hirshfeld_moment_muB": 2.54, "cell's_moment_muB": 2.56, "change_in_the_work_function_eV": -0.13, "atoms_around_the_adatom_A": "Ru 0.00 0.00 0.00; Ag 1.53 -1.53 -1.55; Ag 1.53 1.53 -1.55; Ag -1.53 -1.53 -1.55; Ag -1.53 1.53 -1.55; Ag 0.00 0.00 -3.46"}, "saddle of the hop": {"energy_over_the_lowest_site_eV": 0.761, "place": "a bridge", "nearest_neighbours_A": "2 Ag at 2.61", "height_over_the_clean_slab's_outermost_atom_A": 1.96, "most_displaced_atom_of_the_slab": "Ag, by 0.18 Å", "adatom's_Bader_charge_e": 0.14, "adatom's_Hirshfeld_moment_muB": 2.92, "cell's_moment_muB": 2.87, "change_in_the_work_function_eV": -0.23, "adatom's_rough_share_of_the_motion_along_the_path": 0.92, "atoms_around_the_adatom_A": "Ru 0.00 0.00 0.00; Ag -1.57 0.00 -2.08; Ag 1.57 0.00 -2.08; Ag 1.43 2.84 -1.90; Ag -1.43 2.83 -1.90; Ag -1.43 -2.84 -1.90; Ag 1.43 -2.84 -1.90"}, "saddle of the exchange": {"energy_over_the_lowest_site_eV": 0.508, "nearest_neighbours_A": "2 Ag at 2.60, 1 Ag at 2.62, 1 Ag at 2.80, 1 Ag at 2.84", "height_over_the_clean_slab's_outermost_atom_A": 0.92, "most_displaced_atom_of_the_slab": "Ag, by 1.59 Å, with its neighbours 2 Ag at 2.61, 1 Ru at 2.62, 1 Ag at 2.88, 1 Ag at 2.95 Å", "adatom's_Bader_charge_e": 0.13, "adatom's_Hirshfeld_moment_muB": 2.5, "cell's_moment_muB": 2.54, "change_in_the_work_function_eV": 0.01, "adatom's_rough_share_of_the_motion_along_the_path": 0.44, "atoms_around_the_adatom_A": "Ru 0.00 0.00 0.00; Ag -1.16 2.13 -0.92; Ag 2.13 -1.16 -0.92; Ag -1.86 -1.86 0.05; Ag 1.88 1.88 -0.88; Ag 0.40 0.40 -2.78; Ag 0.50 -2.42 -2.87; Ag -2.42 0.50 -2.87"}, "end of the exchange": {"nearest_neighbours_A": "1 Ag at 2.70, 1 Ag at 2.80, 3 Ag at 2.81, 2 Ag at 2.82, 2 Ag at 2.92", "height_over_the_clean_slab's_outermost_atom_A": -0.09, "most_displaced_atom_of_the_slab": "Ag, by 2.63 Å, with its neighbours 1 Ru at 2.70, 2 Ag at 2.73, 1 Ag at 2.77 Å", "place": "in the place of the atom that it pushed out", "adatom's_Bader_charge_e": 0.06, "adatom's_Hirshfeld_moment_muB": 1.87, "cell's_moment_muB": 1.9, "change_in_the_work_function_eV": -0.1, "atoms_around_the_adatom_A": "Ru 0.00 0.00 0.00; Ag -1.39 -1.38 1.86; Ag 1.43 1.43 -1.95; Ag -1.46 -1.46 -1.90; Ag 1.43 -1.46 -1.93; Ag -1.46 1.43 -1.93; Ag -0.01 2.82 0.10; Ag 2.82 -0.01 0.10; Ag 0.04 -2.92 0.11; Ag -2.92 0.04 0.11; Ag -0.02 -0.02 -3.95; Ag 2.86 2.86 0.09; Ag 2.88 -2.89 0.10; Ag -2.89 2.88 0.10; Ag -2.91 -2.91 0.13"}}, "clean_surface": {"work_function_eV": {"r²SCAN+rVV10": 4.29, "PBEsol": 4.39, "RPBE": 4.06}, "top_layer's_d_band_centre_from_the_Fermi_level_eV": {"r²SCAN+rVV10": {"Ag": -4.38}}}, "free_atom": {"moment_muB": {"r²SCAN+rVV10": 4.0, "PBEsol": 4.0, "RPBE": 4.0}}, "run_times": ["r²SCAN+rVV10 relaxation of a bulk metal in the DFT code (1 atoms): 8 s on 8 vCPUs (AMD EPYC).", "r²SCAN+rVV10 relaxation of a clean slab (80 atoms): 456 s on 16 vCPUs (AMD EPYC).", "search for sites and paths on the learned potential PET-MAD-S v1.6.0 (81 atoms): 269 s on 8 vCPUs (AMD EPYC).", "r²SCAN+rVV10 single points that steer the search in the DFT code, 4 runs (81 atoms): 192 to 387 s each on 16 vCPUs (AMD EPYC).", "search for sites and paths on the learned potential PET-OMat-S v1.0.0, corrected to the DFT points so far, 3 runs (81 atoms): 128 to 197 s each on 8 vCPUs (AMD EPYC).", "r²SCAN+rVV10 points that settle a minimum, and its search for lower states, in the DFT code, 2 runs (81 atoms): 792 to 810 s each on 16 vCPUs (AMD EPYC, Intel Xeon).", "r²SCAN+rVV10 points that settle a saddle, and its search for lower states, in the DFT code, 2 runs (81 atoms): 1,115 to 1,533 s each on 16 vCPUs (AMD EPYC).", "r²SCAN+rVV10 single point of a clean slab, with the search for lower states, in the DFT code (80 atoms): 440 s on 16 vCPUs (AMD EPYC).", "r²SCAN+rVV10 states of a free atom in the DFT code (1 atoms): 40 s on 8 vCPUs (AMD EPYC).", "r²SCAN+rVV10 single points for the adatom's vibrations in the DFT code, 2 runs (81 atoms): 947 to 3,827 s each on 16 vCPUs (AMD EPYC, Intel Xeon).", "PBEsol relaxation of a bulk metal in the DFT code (1 atoms): 8 s on 8 vCPUs (AMD EPYC).", "PBEsol relaxation of a clean slab, 2 runs (80 atoms): 26 to 237 s each on 16 vCPUs (AMD EPYC).", "PBEsol single point of a clean slab, with the search for lower states, in the DFT code (80 atoms): 247 s on 16 vCPUs (AMD EPYC).", "PBEsol states of a free atom in the DFT code (1 atoms): 14 s on 8 vCPUs (AMD EPYC).", "PBEsol points that settle a minimum, and its search for lower states, in the DFT code (81 atoms): 553 s on 16 vCPUs (AMD EPYC).", "PBEsol points that settle a saddle, and its search for lower states, in the DFT code, 2 runs (81 atoms): 577 to 816 s each on 16 vCPUs (AMD EPYC).", "RPBE relaxation of a bulk metal in the DFT code (1 atoms): 8 s on 8 vCPUs (AMD EPYC).", "RPBE relaxation of a clean slab, 2 runs (80 atoms): 24 to 261 s each on 16 vCPUs (AMD EPYC).", "RPBE single point of a clean slab, with the search for lower states, in the DFT code (80 atoms): 280 s on 16 vCPUs (AMD EPYC).", "RPBE states of a free atom in the DFT code (1 atoms): 16 s on 8 vCPUs (AMD EPYC).", "RPBE points that settle a minimum, and its search for lower states, in the DFT code (81 atoms): 833 s on 16 vCPUs (AMD EPYC).", "RPBE points that settle a saddle, and its search for lower states, in the DFT code, 2 runs (81 atoms): 788 to 832 s each on 16 vCPUs (AMD EPYC)."]}